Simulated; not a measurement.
{"formula": "Ti2CrNi9", "space_group": "P4/mmm", "property": "electric field gradients and quadrupole couplings", "method": {"name": "r²SCAN", "program": "our DFT code", "known_error": "In our tests on 74 crystals, none a known magnet or with a U, 83 quadrupole couplings lay typically 10% from the measured ones, but small ones can be far off, and in four salts with nearly degenerate d orbitals Fe's Mössbauer splittings were mostly 1.6 to 3 times too large."}, "notes": ["The gradients are for atoms at rest. Vzz is the tensor's principal value of largest size. A coupling is the size of eQVzz/h, for the isotope's tabulated quadrupole moment Q (Stone, IAEA, INDC(NDS)-0833, 2021). A site's number counts its element's sites in the structure's order.", "The gradient at Ni1, Ni2, Ni3 and Ni4 is less sure than the known error says. In our repeats of gradients over 0.3 × 10²¹ V/m² that passed our other checks, our DFT code's and VASP's sizes differed by over a quarter at 17 of 48 sites of Ni and 12 of 44 of Ir, against 4% of all others.", "The gradients are those of the magnetic state, whose order, uneven filling of the orbitals or slight distortion can give a site a gradient or an asymmetry that the structure's symmetry forbids. Where it makes a site's atoms differ, the largest is given. An NQR line leaves out the hyperfine field of that order, which would split it.", "The remaining notes are on the crystal's structure and ground state.", "r²SCAN puts the magnetic metals Cr, Fe and Co too low in energy beside many of their compounds, so one that has been made can seem unstable, most of all where that element is among its competing phases.", "r²SCAN can give a metal moments that are too large, or that the real one lacks, and can choose the wrong order."], "caution": "Some of these results are doubtful; see the notes after them.", "values": {"sites": {"Ti": {"Vzz_1e21_V_per_m2": -0.05, "asymmetry": 0.0, "Vzz_axis": "along c", "isotope": "49Ti", "quadrupole_coupling_size_MHz": 0.29, "highest_NQR_line_MHz": 0.062}, "Cr": {"Vzz_1e21_V_per_m2": 0.43, "asymmetry": 0.0, "isotope": "53Cr", "quadrupole_coupling_size_MHz": 1.56, "highest_NQR_line_MHz": 0.781}, "Ni1": {"Vzz_1e21_V_per_m2": -1.66, "asymmetry": 0.0, "isotope": "61Ni", "quadrupole_coupling_size_MHz": 6.5, "highest_NQR_line_MHz": 3.25}, "Ni2": {"Vzz_1e21_V_per_m2": -3.35, "asymmetry": 0.16, "isotope": "61Ni", "quadrupole_coupling_size_MHz": 13.1, "highest_NQR_line_MHz": 6.6}, "Ni3": {"Vzz_1e21_V_per_m2": -3.65, "asymmetry": 0.0, "isotope": "61Ni", "quadrupole_coupling_size_MHz": 14.3, "highest_NQR_line_MHz": 7.15}, "Ni4": {"Vzz_1e21_V_per_m2": -2.41, "asymmetry": 0.12, "isotope": "61Ni", "quadrupole_coupling_size_MHz": 9.44, "highest_NQR_line_MHz": 4.73}}}, "structure": {"cell": {"a": 3.558, "c": 10.682}, "sites": [["Ti", "2g", 0, 0, 0.3313], ["Cr", "1a", 0, 0, 0], ["Ni", "1c", 0.5, 0.5, 0], ["Ni", "2e", 0, 0.5, 0.5], ["Ni", "2h", 0.5, 0.5, 0.333], ["Ni", "4i", 0, 0.5, 0.1654]], "relaxed_in": "r²SCAN", "starting_structure": "a calculated one from the Alexandria database"}, "ground_state": {"method": "r²SCAN", "program": "our DFT code", "energy_above_hull_meV_per_atom": 28, "magnetic_order": "ferromagnetic"}, "notes_on_the_results": {"notes": ["At Ti, a coarser mesh of k-points changes the gradient by 25%.", "At Cr, Ni1, Ni2, Ni3 and Ni4, a coarser mesh of k-points may change the gradient by up to a quarter, or by 0.04 × 10²¹ V/m² where it is small."]}, "run_times": {"this_property": ["Our DFT code, r²SCAN single point with electric field gradients, 2 runs (12 atoms, spin-polarised): 34 s (726 k-points) and 68 s (1,296 k-points) on 16 vCPUs (AMD EPYC)."]}}